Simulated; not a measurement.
{"formula": "SnSeS", "space_group": "P6_3mc", "property": "lattice thermal conductivity", "of": {"temperature_K": 600}, "method": {"name": "the phonons' Boltzmann equation with three-phonon, four-phonon and isotope scattering, and wave-like tunnelling between branches, on forces from r²SCAN+rVV10", "program": "The DFT code, phono3py 4.13 and FourPhonon 1.3, with our own scripts for the force constants", "known_error": "In our test of r²SCAN+rVV10 near 300 K on 14 crystals of layers or chains, and none of molecules, it was typically a factor of 1.4 from the measured value, and mostly too high."}, "notes": ["Se and S are ordered here on sites with like surroundings, over which a real sample may mix them at random. The conductivity is the ordered model's. Scattering by disorder is left out, so the disordered alloy's may be several times lower, above all where it mixes unlike masses.", "The conductivity is a mean over directions, for the perfect lattice as it is at 0 K, whether or not that survives to this temperature.", "The force constants were fitted to the forces in 124 randomly displaced supercells, with Born charges found by perturbation theory with r²SCAN.", "Across weak bonds the value is the least sure: in three layered crystals, other random supercells moved it by 11 to 24%, and the ratio of the best direction to the worst by up to 37%.", "The strongest bonds set the cubic forces' share, which says little of a loosely held atom.", "The carriers' medians are weighted by the heat that each mode carries, and that of the free path needn't be the product of the other two. These medians follow whichever modes still carry the heat, so more scattering can raise them.", "The carriers' speed along a direction is only its part that way, and the figures that name no direction are of the mean.", "Branches are counted from the lowest at each wavevector.", "The phonons' mesh has 1,805 wavevectors, and a listed mode's share of the heat is that of all its equivalent wavevectors together. The modes nearest Γ also stand for the longer waves that the mesh misses, so their shares, and those of the lowest frequencies, depend on the mesh.", "Tunnelling between branches is in the conductivity, and is left out of the shares of the heat and of the medians.", "Wavevectors q are in the reciprocal axes of the conventional cell.", "The values leave out spin–orbit coupling.", "The remaining notes are on the crystal's structure and ground state.", "With spin–orbit coupling a gap in r²SCAN+rVV10 is usually too narrow, so it needn't be nearer the real one than the gap without."], "caution": "Some of these results are doubtful; see the notes after them.", "values": {"conductivity_W_per_m_K": 3.7, "conductivity_by_axis_W_per_m_K": {"a": 5.2, "b": 5.2, "c": 0.73}, "isotopically_pure_conductivity_W_per_m_K": 3.8, "conductivity_in_100_nm_grains_W_per_m_K": 2.8, "conductivity_by_axis_within_one_100_nm_grain_W_per_m_K": {"a": 4.0, "b": 4.0, "c": 0.47}, "frequency_below_which_heat_is_carried_in_100_nm_grains_cm-1": {"50%": 64, "90%": 118}, "percent_of_heat_by_the_lowest_three_branches_in_100_nm_grains": 41, "lattice_thermal_diffusivity_mm2_per_s": 2.3, "isochoric_heat_capacity_MJ_per_m3_K": 1.66, "heat_carriers": {"median_free_path_nm": 22, "median_speed_km_per_s": 2.6, "median_lifetime_ps": 6.1, "percent_of_heat_capacity_that_carries_half_the_heat": 2.6}, "heat_carriers_along_the_best_direction": {"median_speed_km_per_s": 2.2, "median_lifetime_ps": 5.5, "percent_of_heat_capacity_that_carries_half_the_heat": 1.5}, "heat_carriers_along_the_worst_direction": {"median_speed_km_per_s": 1.4, "median_lifetime_ps": 22, "percent_of_heat_capacity_that_carries_half_the_heat": 0.14}, "frequency_below_which_heat_is_carried_cm-1": {"50%": 51, "90%": 110}, "percent_of_heat_by_frequency_cm-1": {"0 to 20": 9, "20 to 40": 29, "40 to 60": 20, "60 to 80": 13, "80 to 100": 14, "100 to 120": 7, "120 to 140": 3, "over 140": 4}, "percent_of_heat_by_branch": {"1": 13, "2": 12, "3": 23, "4": 11, "5": 21, "6": 15, "7 to 18": 4}, "modes_that_carry_the_most_heat": [{"branch": 3, "at": "q = (1/19, 0, 1/5)", "equivalent_wavevectors": 12, "frequency_cm-1": 28, "speed_km_per_s": 4.5, "lifetime_ps": 33, "percent_of_heat": 5.5}, {"branch": 3, "at": "q = (1/19, 0, 0)", "equivalent_wavevectors": 6, "frequency_cm-1": 26, "speed_km_per_s": 4.8, "lifetime_ps": 47, "percent_of_heat": 4.8}, {"branch": 2, "at": "q = (1/19, 0, 0)", "equivalent_wavevectors": 6, "frequency_cm-1": 16, "speed_km_per_s": 2.9, "lifetime_ps": 66, "percent_of_heat": 2.5}, {"branch": 2, "at": "q = (1/19, 0, 1/5)", "equivalent_wavevectors": 12, "frequency_cm-1": 18, "speed_km_per_s": 2.7, "lifetime_ps": 34, "percent_of_heat": 2.1}, {"branch": 5, "at": "q = (1/19, 0, 2/5)", "equivalent_wavevectors": 12, "frequency_cm-1": 31, "speed_km_per_s": 3.6, "lifetime_ps": 17, "percent_of_heat": 1.6}, {"branch": 5, "at": "q = (1/19, 1/19, 1/5)", "equivalent_wavevectors": 12, "frequency_cm-1": 45, "speed_km_per_s": 4.4, "lifetime_ps": 12, "percent_of_heat": 1.5}, {"branch": 5, "at": "q = (1/19, 1/19, 2/5)", "equivalent_wavevectors": 12, "frequency_cm-1": 47, "speed_km_per_s": 4.1, "lifetime_ps": 11, "percent_of_heat": 1.2}, {"branch": 5, "at": "q = (2/19, 0, 1/5)", "equivalent_wavevectors": 12, "frequency_cm-1": 52, "speed_km_per_s": 4.5, "lifetime_ps": 9.2, "percent_of_heat": 1.2}], "heat_capacity_weighted_anharmonic_linewidth_percent_of_frequency": 4.6, "cubic_forces_at_classical_thermal_displacements_percent_of_harmonic": 22, "four_phonon_percent_of_heat_carrying_phonons_scattering": 9, "tunnelling_percent_of_conductivity": 2}, "structure": {"cell": {"a": 3.745, "c": 12.155}, "sites": [["Sn", "2b", "1/3", "2/3", 0], ["Se", "2a", 0, 0, 0.131], ["S", "2b", "1/3", "2/3", 0.3809]], "relaxed_in": "r²SCAN+rVV10", "starting_structure": "a calculated one from the Open Quantum Materials Database"}, "ground_state": {"method": "r²SCAN+rVV10", "program": "dft", "energy_above_hull_meV_per_atom": 13, "magnetic_order": "none"}, "notes_on_the_results": {"notes": ["The conductivity would be 12% higher without four-phonon scattering, and 9% lower in the relaxation-time approximation.", "Our own correction for the longest sound waves, which phono3py's mesh samples poorly, gives 7% of the conductivity.", "The grains' walls are taken to scatter every phonon. The conductivity in grains includes 0.09 W/(m K) of tunnelling, which was calculated again with the walls' scattering added to the modes' widths. The values by axis within one grain include tunnelling.", "By the fitted force constants, the lowest optical mode at Γ is 25 cm⁻¹, moving the atoms mostly perpendicular to c, with 54% of its kinetic energy on Sn, 34% on Se and 12% on S; and the lowest mode of the waves that double the cell, at A, is 18 cm⁻¹, moving the atoms mostly perpendicular to c, with 53% of its kinetic energy on Sn, 34% on Se and 13% on S. Under 40 cm⁻¹ the fit can be off by tens of cm⁻¹, and can hide a weak instability. A mode can be low because its atoms are heavy, so these shares needn't show which atom is held most loosely.", "At 600 K its phonons are strongly damped. Heat then also shifts their frequencies, which is left out, and can change the value by a third or more.", "A separate calculation of its harmonic spectrum, by frozen waves, found no imaginary mode at its own wavevectors.", "The remaining notes are on the crystal's structure and ground state.", "The crystal's relaxation began in space group Cmc2_1 with 6 atoms in the primitive cell, and ended within 0.03 Å of the higher symmetry of space group P6_3mc.", "Another structure of this formula, one from OQMD in space group Pmn2_1, lies 8 meV per atom below the crystal.", "At its size, the gap in r²SCAN+rVV10 is typically 20 to 40% too narrow, by our tests, and can be under half the real one."]}, "run_times": {"this_property": ["Drawing of randomly displaced supercells: 1 s on 4 vCPUs (AMD EPYC).", "r²SCAN+rVV10 single point, 98 runs: from 6 s (24 atoms, 20 k-points) to 82 s (30 atoms, 12 k-points) on 16 vCPUs, summing to 17 min.", "r²SCAN+rVV10 single point, 30 runs (18 atoms): from 8 s (18 k-points) to 13 s (20 k-points) on 4 vCPUs (AMD EPYC), summing to 5.3 min.", "r²SCAN DFPT permittivity and Born charges with their ground state (6 atoms, 243 k-points, further k-points of its own for the field's response): 33 s on 16 vCPUs (Intel Xeon).", "phono3py and FourPhonon, phonon Boltzmann transport with three-phonon scattering and randomly sampled four-phonon processes, after a fit of force constants to given forces (6 atoms, 1,805 three-phonon q-points): 2.4 min on 16 vCPUs (Intel Xeon).", "Together these used 5.6 vCPU-hours."]}}